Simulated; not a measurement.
{"formula": "EuOsRhB2", "space_group": "F222", "property": "orbital make-up of the electronic states", "method": {"name": "r²SCAN, with Löwdin's projections of the states", "program": "our DFT code", "known_error": "In our tests on 61 crystals, our DFT code and VASP agreed within 0.05 eV on a centre and 1 point on a share nine times in ten, but another choice of orbitals often changes a share by 10 to 60% of itself, and typically moves a centre by 0.1 eV, or by 0.3 for an early metal's d and 0.7 for a metal's p."}, "notes": ["Our DFT code projects the states on free atoms' orbitals, made orthogonal by Löwdin's method, and our own script averages over energy, so counts and shares are approximate.", "A shell's centre is the mean energy of the middle 80% of its filled states, over all its element's atoms, and its marks are the means around their 10% and 90% points. Its count includes its share of the bonds, so a formally empty shell has one too.", "Energies are from the Fermi level, and states are counted down to −12 eV, or −17 for Eu 5d and B 2p. A shell may have gaps between its marks, so its centre is a mean and needn't be a level. Weight in a distant band can pull a mark far out, and the centre too.", "Densities of states are of both spins, and are converged to about 5%, except beside narrow peaks and in dips. Those at the Fermi level are averaged over about 0.1 eV, so beside a steep edge they take in its tail.", "The rest of the states lies in shells that aren't named, such as most elements' outer s, or in no orbital, as between the atoms. Most metals' empty p shells aren't projected on, so their neighbours' counts and shares take in part of that weight.", "The d shell of Eu is wide enough to take in part of the neighbours' states, so its weight in the filled states and at the Fermi level can be too high.", "These states are calculated without spin–orbit coupling, which would split Eu 4f and Os 5d.", "The remaining notes are on the crystal's structure and ground state.", "r²SCAN puts Eu's filled 4f levels too high, which narrows the gap of a compound of divalent Eu or closes it, and its volume can be 5% too small. It also binds trivalent Eu too weakly, by about 0.6 eV for each Eu atom beyond its usual error, in our test against measurement.", "r²SCAN can choose the wrong magnetic order in a metal."], "structure": {"cell": {"a": 6.317, "b": 9.244, "c": 10.258}, "sites": [["Eu", "4a", 0, 0, 0], ["Eu", "4c", 0.25, 0.25, 0.25], ["Os", "8g", 0, 0, 0.3651], ["Rh", "8h", 0.25, 0.25, 0.6168], ["B", "8f", 0, 0.3285, 0], ["B", "8i", 0.25, 0.5625, 0.25]], "relaxed_in": "r²SCAN", "starting_structure": "a guess, made by putting other elements into another crystal's structure, and relaxing or resizing it with learned potentials"}, "values": {"filled_shells": {"Eu 5d": {"electrons_per_atom": 1.6, "centre_eV": -3.32, "lower_mark_eV": -8.0, "upper_mark_eV": -0.6}, "Eu 4f": {"electrons_per_atom": 6.7, "centre_eV": -0.35, "lower_mark_eV": -0.7, "upper_mark_eV": -0.1}, "Os 5d": {"electrons_per_atom": 6.9, "centre_eV": -3.02, "lower_mark_eV": -6.3, "upper_mark_eV": -0.9}, "Rh 4d": {"electrons_per_atom": 8.2, "centre_eV": -2.97, "lower_mark_eV": -5.6, "upper_mark_eV": -1.1}, "B 2p": {"electrons_per_atom": 2.3, "centre_eV": -3.52, "lower_mark_eV": -5.5, "upper_mark_eV": -1.2}}, "states_at_the_fermi_level_per_eV_per_atom": 0.74, "mean_states_per_eV_per_atom_in_ranges_from_the_fermi_level": {"−1.5 to 0 eV": 1.47, "−0.3 to 0 eV": 2.13, "0 to 0.3 eV": 0.39, "0 to 1.5 eV": 0.32}, "shares_at_the_fermi_level_percent": {"Eu 4f": 63, "Os 5d": 11, "B 2p": 8, "Rh 4d": 8, "Eu 5d": 5, "the rest": 4}, "states_at_the_fermi_level_per_eV_per_atom_of_its_element": {"Eu 5d": 0.2, "Eu 4f": 2.32, "Os 5d": 0.41, "Rh 4d": 0.31, "B 2p": 0.16}}, "ground_state": {"method": "r²SCAN", "program": "our DFT code", "energy_above_hull_meV_per_atom": 0, "magnetic_order": "ferromagnetic"}, "notes_on_the_results": {"notes": ["Within 1.5 eV of the Fermi level the density of states, per eV and atom and averaged over about 0.1 eV, is highest (3.42) at −0.35 eV. It stays above half of that from −0.53 to −0.12 eV. Within 1.5 eV of the Fermi level it is lowest (0.19) at +0.75 eV.", "The remaining notes are on the crystal's structure and ground state.", "Spin–orbit coupling takes the ground state's density of states at the Fermi level from 0.74 to 0.89 per eV per atom."]}, "run_times": {"this_property": ["Our DFT code, r²SCAN single point with density of states (10 atoms, 8×8×8 k-mesh, 14×14×14 k-mesh for the density of states, spin-polarised): 3.5 min on 16 vCPUs (Intel Xeon)."]}}